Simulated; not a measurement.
{"formula": "CuRuF6", "space_group": "P-1", "property": "magnetic ground state among collinear orders", "method": {"name": "r²SCAN+U (U = 3 eV on Cu)", "program": "dft", "known_error": "It can choose the wrong order, or give one to a crystal that really has none, and on three antiferromagnets of divalent Cu in our tests, r²SCAN with a U made the strongest coupling 1.3 to 1.9 times the measured one. Its competing phases and elements may have used one too. Put on one zero, their energies agreed within 0.13 meV per atom in nine of ten, but about one magnetic run in fifty ended in another state."}, "notes": ["The moments are spins alone, and a site's is that within a sphere whose radius is about 0.4 of its atom's shortest bond. That holds only a third to three quarters of a 4d or 5d ion's spin.", "A label such as F3 counts that element's sites, in the structure's order.", "Where Cu is beyond divalent, the gap and the moments can be false: r²SCAN with a U gave both to LaCuO₃, whose films are paramagnetic metals (Wang et al., arXiv:2504.07369, 2025).", "With a U, an order of the d orbitals can distort a crystal far more than it really does."], "caution": "Some of these results are doubtful; see the notes after them.", "structure": {"cell": {"a": 4.896, "b": 4.971, "c": 5.287, "alpha": 115.68, "beta": 90.03, "gamma": 117.79}, "sites": [["Cu", "1a", 0, 0, 0], ["Ru", "1f", 0.5, 0, 0.5], ["F", "2i", 0.11, 0.8693, 0.2597], ["F", "2i", 0.2592, 0.8622, 0.7604], ["F", "2i", 0.4145, 0.5458, 0.2679]], "relaxed_in": "r²SCAN+U (U = 3 eV on Cu)", "starting_structure": "a calculated one from the Open Quantum Materials Database"}, "values": {"magnetic_order": "ferromagnetic", "kind_of_order_is_decided_in_this_method": false, "net_moment_μB_per_formula_unit": 3.0, "magnetisation_T": 0.35, "site_moments_μB": {"Cu": 0.78, "Ru": 1.17, "F3": 0.13, "F1": 0.07, "F2": 0.06}, "list_of_orders": [{"order": "parallel spins", "energy_meV_per_magnetic_atom": 0}, {"order": "spins opposed in half of the Cu–Ru pairs at 3.60 Å, none at 3.87 Å and none of the Cu–Cu pairs at 4.97 Å", "energy_meV_per_magnetic_atom": 0.6}, {"order": "spins opposed in none of the Cu–Ru pairs at 3.60 Å, all at 3.87 Å and all of the Cu–Cu pairs at 4.97 Å", "energy_meV_per_magnetic_atom": 2.9}, {"order": "Cu opposed to Ru (spins opposed in all of the Cu–Ru pairs at 3.60 Å, all at 3.87 Å and none of the Cu–Cu pairs at 4.97 Å)", "energy_meV_per_magnetic_atom": 13.6}]}, "ground_state": {"method": "r²SCAN+U", "program": "dft", "energy_above_hull_meV_per_atom": 0}, "notes_on_the_results": {"notes": ["By their coarse meshes of k-points, the list's energies can be several meV off.", "The crystal's relaxation began in space group R-3 with 8 atoms in the primitive cell, and didn't keep that symmetry.", "The magnetic order is undecided, since the lowest states are too close to rank with confidence. One of them has opposed spins and no net moment, and the values are for another. The pairs that F bridges at over 140° are Cu–F–Ru at 3.87 Å (140°).", "This is the lowest state found from 18 collinear starts. The list's distances and energies, per Cu or Ru atom, are from rougher runs with fewer k-points, on the structure relaxed from parallel spins. With the full k-points, and relaxed only where that promised a gain, the best other state lies 0.6 meV per Cu or Ru atom higher. The gap depends on the order: in r²SCAN+U and on the same k-points, another state, with opposed spins and no net moment, has a gap that is 0.24 eV wider. The list leaves out further states, from +3.1 up.", "The electrons with a U may settle in several states, and this is the lowest that a search found in this cell. The orbitals with a U have less symmetry than the starting structure, and the atoms were free to follow. A run that starts from free atoms' orbitals, with high parallel spins, ends instead in a metal. That lies 24 meV per atom above the lowest state that a search of the orbitals finds, with both on a starting guess that a learned potential had relaxed and DFT hadn't.", "The crystal has moments on Ru, which has no U, and in our tests on such compounds the gap in r²SCAN+U was typically a third of HSE06's.", "The ground state leaves out spin–orbit coupling, which is strong on Ru, and can change or remove the moments, and with them the order and any gap."]}}